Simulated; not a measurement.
{"subject": "Diffusion of one Mo adatom on one layer of pseudomorphic Zn on Cu(100)", "series": ["Adatoms on one layer of pseudomorphic Zn on Cu(100), in which the adatom changes", "Mo adatoms on Cu(100), with a pseudomorphic cap beneath them, in which the cap changes"], "substrate": "The cell has Cu₆₄Zn₁₆ and one adatom, in 10.07 × 10.07 Å at 90°, and is 22.6 Å high. It was cut from the fcc crystal (a = 3.561 Å in r²SCAN+rVV10), with close-packed rows along x, and its lowest 32 atoms are held. The added element's arrangement is a chosen model, begun on the sites that continue the metal's own stacking, and wasn't compared with others, such as mixed, clustered or misfitted ones. The clean slab was relaxed in each semilocal method, also from one random shake, which found nothing lower by over 0.02 eV. The lowest site's slab was also relaxed without its adatom. It ended under that clean slab, by 0.24 eV in r²SCAN+rVV10 (with atoms moved by up to 1.3 Å), 0.18 eV in PBEsol (with atoms moved by up to 1.3 Å) and 0.28 eV in RPBE (with atoms moved by up to 1.4 Å). So there adsorption energies count from that reconstructed layer, which this cell's size may select, and whose arrangement the site may or may not share. The clean surface's other values, the changes from it and the names of places are of the first structure. No other reconstruction was tried, whatever the real face does.", "method": {"r²SCAN+rVV10": "Plane-wave PAW in the DFT code, with a cutoff of 450 eV (the middle of a smooth one), 3 × 3 k-points centred on Γ, Gaussian smearing of 0.15 eV extrapolated to zero, and a dipole correction. Spin is collinear, with a free moment. Each site and saddle is converged to 0.03 eV/Å on DFT's own forces, and each saddle's DFT curvature along its path is negative or nearly zero, unless a doubt says otherwise. Forces had an SCF tolerance of 1e-6 eV an atom, which is looser than the default. Each energy had the default, and the program's search for lower electronic states.", "PBEsol": "Converged in the same way at its own lattice constant (+0.1%), with a cutoff of 420 eV. Its points began at r²SCAN+rVV10's, and it had no search of its own for other sites or paths.", "RPBE": "Converged in the same way at its own lattice constant (+3.2%), with a cutoff of 420 eV. It had a search of its own, from r²SCAN+rVV10's paths.", "search": "The learned potential PET-MAD-S v1.6.0 and then PET-OMat-S v1.0.0, corrected to this case's 66 r²SCAN+rVV10 points, proposed the structures. From 5 unlike places it found 4 sites and traced 41 paths between sites, and 6 exchanges with one surface atom, of which DFT followed the lowest if it came within about 0.6 eV of the hops. Every energy here is DFT's, but which sites a saddle joins, and the stability of each point in other directions, rest on that corrected potential.", "left_out": "The energies have no zero-point or thermal part, and no spin–orbit coupling. The cell is neutral, and the surface has no defects but those named."}, "known_errors": ["No measurement on a strained, capped, alloyed or partly covered metal was compared. Against 87 measured barriers on flat faces, mostly of metals, r²SCAN+rVV10's median error is 26% (0.08 eV), more often too high than too low, which misses our mark of 20%. Between cases that share an adatom or a substrate and differ by over 0.1 eV, it has the right order in 169 of 186 pairs, with a mean error of 47% of the mean difference. The measurements have errors too, and those of different laboratories sometimes differ severalfold. On the 67 that all three have, the median errors are 25% in r²SCAN+rVV10, 26% in PBEsol and 19% in RPBE.", "Against 26 measured adsorption energies of metal atoms, nearly all on metals, r²SCAN+rVV10's median error is 26% (0.53 eV; always guessing the measured median gives 15%), and it binds too strongly in 21. That misses our mark of 10%.", "A harder search from other starts, begun on another potential, was made for 24 random cases of this sort. It changed none of 31 barriers by over 0.03 eV, and 2 more had a value in only one of the searches. Rearranged structures are only met by chance, and it met one over 0.1 eV below the usual search's lowest in 1 of those cases. In one its lowest site was 1.6 eV (20%) higher.", "In 15 random cases on flat metals, two more layers with a finer k-mesh and more vacuum changed barriers by a mean of 0.01 eV (2% of their mean size) and at most 0.03 eV, and adsorption energies by a mean of 0.04 eV (1% or less of their mean size) and at most 0.14 eV. In 1 case the larger cell gave no barrier. In one more the two cells' lowest sites were unlike structures, 2.8 eV apart.", "In 11 random cases on flat metals, a wider cell changed barriers by a mean of 0.01 eV (3% of their mean size) and at most 0.07 eV, and adsorption energies by a mean of 0.04 eV (1% of their mean size) and at most 0.11 eV. In one more the two cells' lowest sites were unlike structures, 1.1 eV apart."], "meanings": "An adsorption energy is from the clean slab and the free atom, and is negative where the atom binds. A barrier for hopping is the highest saddle on the lowest route that was found from the adatom's lowest site to a copy of it, less that site's energy. A structure counts as rearranged, and not as a site, if an atom of the slab has left its place, or if the adatom lies over 2 Å below where it would touch the slab from above (by covalent radii). In an exchange the adatom takes a surface atom's place, and that atom becomes the adatom. Its barrier also counts from the lowest site.", "doubts": ["Some of these results are doubtful; see the notes after them."], "energies_eV": {"barrier for exchange with a surface atom": {"r²SCAN+rVV10": 0.588, "PBEsol": 0.532, "RPBE": 0.404}, "adsorption energy": {"r²SCAN+rVV10": -2.464, "PBEsol": -2.928, "RPBE": -2.055}, "energy after an exchange, from the adatom's lowest site": {"r²SCAN+rVV10": -1.327}}, "not_found": ["The barrier for hopping in the easiest direction isn't given in r²SCAN+rVV10, PBEsol and RPBE, as a structure that it uses has a whole endless row of the surface slid along, which only so small a cell allows.", "The adsorption energy in the rearranged structure isn't given in r²SCAN+rVV10, as a structure that it uses has a whole endless row of the surface slid along, which only so small a cell allows."], "agreement_between_methods": ["The adsorption energy spans 0.873 eV among these 3 methods, or 35% of their mean size.", "They agree on the sign of each energy that more than one of them gives."], "rates_per_second": {"about": "At 25, 100, 250 and 400 °C, for crossing one copy of that saddle from the site that its barrier counts from, by transition-state theory with no tunnelling or recrossing. The prefactors haven't been checked against measurements, and an error of 0.1 eV in a barrier changes a rate 49-fold at 25 °C and 5.6-fold at 400 °C.", "exchange with a surface atom": {"prefactor": "6.2e12, 7.8e12, 1.1e13, 1.4e13 (assumed to be kT/h, so these rates may be tenfold off or more)", "r²SCAN+rVV10": "7.1e2, 8.9e4, 2.4e7, 5.6e8", "PBEsol": "6.3e3, 5.1e5, 8.2e7, 1.5e9", "RPBE": "9.2e5, 2.7e7, 1.4e9, 1.3e10", "fastest_over_slowest": "1.3e3, 3.1e2, 59, 24"}}, "routes_in_r²SCAN+rVV10": {"barrier for exchange with a surface atom": "On the corrected potential the Zn atom that is pushed out ends 3.7 Å from where the adatom was."}, "sites_and_saddles_in_r²SCAN+rVV10": {"lowest site": {"nearest_neighbours_A": "3 Zn at 2.69, 1 Zn at 2.70", "height_over_the_clean_slab's_outermost_atom_A": 1.97, "most_displaced_atom_of_the_slab": "Zn, by 1.31 Å, with its neighbours 1 Zn at 2.51, 1 Zn at 2.52, 1 Cu at 2.60, 1 Cu at 2.61, 3 Zn at 2.66, 1 Zn at 2.68 Å", "adatom's_Bader_charge_e": 0.24, "adatom's_Hirshfeld_moment_muB": 4.01, "cell's_moment_muB": 4.26, "change_in_the_work_function_eV": -0.56, "atoms_around_the_adatom_A": "Mo 0.00 0.00 0.00; Zn -1.41 1.27 -1.90; Zn -1.41 -1.27 -1.90; Zn 1.35 -1.28 -1.95; Zn 1.35 1.28 -1.95; Cu -0.10 0.00 -3.80; Zn 3.68 0.00 -1.61"}, "saddle of the hop, whose barrier isn't given": {"energy_over_the_lowest_site_eV": 0.364, "nearest_neighbours_A": "1 Zn at 2.55, 1 Zn at 2.57", "height_over_the_clean_slab's_outermost_atom_A": 1.94, "most_displaced_atom_of_the_slab": "Zn, by 1.34 Å, with its neighbours 1 Zn at 2.50, 1 Zn at 2.58, 1 Zn at 2.59, 1 Zn at 2.61, 1 Cu at 2.61, 1 Cu at 2.64, 1 Zn at 2.66, 1 Zn at 2.67 Å", "adatom's_Bader_charge_e": 0.29, "adatom's_Hirshfeld_moment_muB": 4.21, "cell's_moment_muB": 4.46, "adatom's_rough_share_of_the_motion_along_the_path": 0.94, "atoms_around_the_adatom_A": "Mo 0.00 0.00 0.00; Zn -1.61 0.00 -1.98; Zn 1.49 0.00 -2.09; Zn -1.30 2.47 -1.81; Zn -1.30 -2.47 -1.81; Zn 1.33 -2.49 -1.83; Zn 1.33 2.49 -1.83; Cu -0.09 -1.26 -3.76; Cu -0.09 1.25 -3.76"}, "saddle of the exchange": {"energy_over_the_lowest_site_eV": 0.588, "nearest_neighbours_A": "1 Zn at 2.58, 1 Zn at 2.59, 1 Zn at 2.66, 1 Zn at 2.81", "height_over_the_clean_slab's_outermost_atom_A": 1.69, "most_displaced_atom_of_the_slab": "Zn, by 1.75 Å, with its neighbours 1 Zn at 2.42, 1 Zn at 2.46, 1 Mo at 2.59, 1 Zn at 2.71 Å", "adatom's_Bader_charge_e": 0.29, "adatom's_Hirshfeld_moment_muB": 3.82, "cell's_moment_muB": 4.21, "adatom's_rough_share_of_the_motion_along_the_path": 0.26, "atoms_around_the_adatom_A": "Mo 0.00 0.00 0.00; Zn 1.66 -0.77 -1.82; Zn -2.13 -1.41 -0.41; Zn -1.23 1.69 -1.65; Zn 1.48 1.77 -1.61; Cu 0.09 0.49 -3.47; Zn -1.01 -3.21 -1.66; Zn 1.59 -3.25 -1.67; Cu 0.15 -1.98 -3.51; Zn 3.84 0.58 -1.33"}, "end of the exchange": {"energy_over_the_lowest_site_eV": -1.327, "nearest_neighbours_A": "1 Zn at 2.53, 1 Zn at 2.56, 1 Zn at 2.60, 1 Cu at 2.64, 1 Cu at 2.65, 1 Zn at 2.67, 1 Cu at 2.67, 1 Cu at 2.68, 2 Zn at 2.74", "height_over_the_clean_slab's_outermost_atom_A": 0.09, "most_displaced_atom_of_the_slab": "Zn, by 2.56 Å, with its neighbours 1 Mo at 2.53, 1 Zn at 2.58, 2 Zn at 2.60 Å", "place": "in the place of the atom that it pushed out", "adatom's_Bader_charge_e": 0.32, "adatom's_Hirshfeld_moment_muB": 0.99, "cell's_moment_muB": 1.14, "atoms_around_the_adatom_A": "Mo 0.00 0.00 0.00; Zn -1.25 -1.37 1.72; Zn 0.24 2.54 0.00; Zn 0.21 -2.59 -0.05; Cu -1.28 1.18 -1.98; Cu 1.23 1.22 -2.01; Zn -2.66 -0.08 -0.04; Cu 1.21 -1.28 -2.00; Cu -1.31 -1.33 -1.93; Zn 2.44 1.21 0.31; Zn 2.43 -1.25 0.27; Zn -2.34 2.38 -0.06; Zn -2.59 -2.64 -0.07; Cu -0.05 -0.06 -3.77"}, "rearranged structure": {"energy_over_the_lowest_site_eV": -1.243, "nearest_neighbours_A": "1 Zn at 2.42, 2 Cu at 2.47, 2 Zn at 2.57, 4 Zn at 2.66", "height_over_the_clean_slab's_outermost_atom_A": 0.04, "most_displaced_atom_of_the_slab": "Zn, by 4.50 Å, with its neighbours 1 Mo at 2.42 Å", "adatom's_Bader_charge_e": 0.21, "adatom's_Hirshfeld_moment_muB": 0.0, "change_in_the_work_function_eV": -0.5, "atoms_around_the_adatom_A": "Mo 0.00 0.00 0.00; Zn 0.01 0.01 2.42; Cu 0.00 1.29 -2.11; Cu 0.00 -1.29 -2.11; Zn -2.52 0.00 0.50; Zn 2.53 0.00 0.49; Zn -1.25 -2.35 0.00; Zn -1.25 2.35 0.00; Zn 1.24 2.35 -0.01; Zn 1.24 -2.35 -0.01; Cu 2.49 1.22 -1.92; Cu 2.49 -1.22 -1.92; Cu -2.50 1.22 -1.92; Cu -2.50 -1.22 -1.92; Cu 1.28 0.00 -3.76; Cu -1.28 0.00 -3.76"}}, "in_the_other_searches": {"RPBE": {"lowest site": {"nearest_neighbours_A": "2 Zn at 2.69, 2 Zn at 2.70", "size_of_the_adatom's_moment_muB": 3.66}, "saddle of the easiest hop": {"nearest_neighbours_A": "2 Zn at 2.57", "size_of_the_adatom's_moment_muB": 3.87}}}, "clean_surface": {"work_function_eV": {"r²SCAN+rVV10": 4.53, "PBEsol": 4.48, "RPBE": 4.19}, "top_layer's_d_band_centre_from_the_Fermi_level_eV": {"r²SCAN+rVV10": {"Zn": -7.67}}}, "free_atom": {"moment_muB": {"r²SCAN+rVV10": 6.0, "PBEsol": 6.0, "RPBE": 6.0}}, "notes_on_the_results": {"doubts": ["The search met a structure in which the atom has gone beneath the surface, or displaced or reacted with its atoms, and which is 1.24 eV lower in r²SCAN+rVV10 and 1.85 eV lower in RPBE. So any barriers are those of a metastable adatom, and the barrier to that structure, which wasn't calculated, may be lower.", "At the saddle of the exchange an atom far from the adatom has moved by 1.3 Å, so its energy probably depends on the cell's size.", "At the end of the exchange an atom far from the adatom has moved by 1.3 Å, so its energy probably depends on the cell's size."]}, "run_times": ["r²SCAN+rVV10 relaxation of a bulk metal in the DFT code (1 atoms): 8 s on 8 vCPUs (AMD EPYC).", "r²SCAN+rVV10 relaxation of a clean slab (80 atoms): 408 s on 16 vCPUs (AMD EPYC).", "search for sites and paths on the learned potential PET-MAD-S v1.6.0 (81 atoms): 643 s on 8 vCPUs (AMD EPYC).", "r²SCAN+rVV10 single points that steer the search in the DFT code, 18 runs (81 atoms): 92 to 415 s each on 16 vCPUs (AMD EPYC, Intel Xeon).", "search for sites and paths on the learned potential PET-OMat-S v1.0.0, corrected to the DFT points so far, 2 runs (81 atoms): 225 to 1,282 s each on 8 vCPUs (AMD EPYC).", "r²SCAN+rVV10 points that settle a minimum, and its search for lower states, in the DFT code, 5 runs (81 atoms): 350 to 2,039 s each on 16 vCPUs (AMD EPYC, Intel Xeon).", "r²SCAN+rVV10 points that settle a saddle, and its search for lower states, in the DFT code, 5 runs (81 atoms): 367 to 1,264 s each on 16 vCPUs (AMD EPYC, Intel Xeon).", "search for sites and paths on the learned potential PET-OMat-S v1.0.0, corrected to the DFT points so far, 15 runs (81 atoms): 650 to 1,723 s each on 16 vCPUs (AMD EPYC, Intel Xeon).", "r²SCAN+rVV10 single point of a clean slab, with the search for lower states, in the DFT code (80 atoms): 355 s on 16 vCPUs (AMD EPYC).", "r²SCAN+rVV10 states of a free atom in the DFT code (1 atoms): 25 s on 8 vCPUs (AMD EPYC).", "r²SCAN+rVV10 single points for the adatom's vibrations in the DFT code, 2 runs (81 atoms): 474 to 557 s each on 16 vCPUs (AMD EPYC).", "PBEsol relaxation of a bulk metal in the DFT code (1 atoms): 7 s on 8 vCPUs (AMD EPYC).", "PBEsol relaxation of a clean slab, 2 runs (80 atoms): 11 to 206 s each on 16 vCPUs (AMD EPYC).", "PBEsol single point of a clean slab, with the search for lower states, in the DFT code (80 atoms): 316 s on 16 vCPUs (AMD EPYC).", "PBEsol states of a free atom in the DFT code (1 atoms): 10 s on 8 vCPUs (AMD EPYC).", "PBEsol points that settle a minimum, and its search for lower states, in the DFT code (81 atoms): 423 s on 16 vCPUs (AMD EPYC).", "PBEsol points that settle a saddle, and its search for lower states, in the DFT code, 3 runs (81 atoms): 636 to 1,608 s each on 16 vCPUs (AMD EPYC 9755, Intel Xeon).", "RPBE relaxation of a bulk metal in the DFT code (1 atoms): 6 s on 8 vCPUs (AMD EPYC).", "RPBE relaxation of a clean slab, 2 runs (80 atoms): 18 to 204 s each on 16 vCPUs (AMD EPYC).", "RPBE single point of a clean slab, with the search for lower states, in the DFT code (80 atoms): 328 s on 16 vCPUs (AMD EPYC).", "RPBE states of a free atom in the DFT code (1 atoms): 9 s on 8 vCPUs (AMD EPYC).", "RPBE points that settle a minimum, and its search for lower states, in the DFT code (81 atoms): 440 s on 16 vCPUs (AMD EPYC).", "RPBE points that settle a saddle, and its search for lower states, in the DFT code, 3 runs (81 atoms): 370 to 721 s each on 16 vCPUs (AMD EPYC, AMD EPYC 9755, AMD EPYC 9R45).", "RPBE single points that steer the search in the DFT code, 13 runs (81 atoms): 12 to 23 s each on one H100.", "RPBE points that settle a minimum, and its search for lower states, in the DFT code, 4 runs (81 atoms): 36 to 68 s each on one H100.", "RPBE points that settle a saddle, and its search for lower states, in the DFT code (81 atoms): 40 s on one H100.", "r²SCAN+rVV10 single points that steer the search in the DFT code (81 atoms): 13 s on one H100.", "r²SCAN+rVV10 relaxation of a clean slab (80 atoms): 12 s on one H100.", "r²SCAN+rVV10 single point of a clean slab, with the search for lower states, in the DFT code (80 atoms): 26 s on one H100.", "PBEsol relaxation of a clean slab (80 atoms): 11 s on one H100.", "PBEsol single point of a clean slab, with the search for lower states, in the DFT code (80 atoms): 20 s on one H100.", "RPBE relaxation of a clean slab (80 atoms): 11 s on one H100.", "RPBE single point of a clean slab, with the search for lower states, in the DFT code (80 atoms): 27 s on one H100."]}